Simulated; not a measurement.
{"fragment": "SiH3OH", "formula": "SiH4O", "face": "Ru(0001)", "about": "Part of a network of reactions for the thermal atomic layer deposition of Ru on itself. The slab was cut from the crystal at rev-vdW-DF2's lattice (a = 2.711, c = 4.276 Å), and is 6.4 Å thick, with its lowest 50% of atoms held. In rev-vdW-DF2's tests of this slab with Cl, CO and an adatom, a finer k-mesh than the energies' moved an energy of adsorption by up to 0.01 eV (0.5%), a wider cell (where the site was the same) by 0.01 eV (0.6%), and more held layers by 0.07 eV (3.3%), where the percentages are of those energies' mean size.", "method": "Plane-wave PAW DFT. rev-vdW-DF2 made the structures and vibrations, from starts that learned potentials proposed, and r²SCAN+rVV10, optB88-vdW and RPBE are single points on those structures. optB88-vdW is close kin to rev-vdW-DF2, so their agreement shows little, and RPBE has no dispersion, so it binds large fragments too weakly. A star marks what is adsorbed. Each fragment is alone in its cell on a clean face, where a film that grows is crowded and rough. Energies are electronic, with no zero-point energy unless they say so. The slab is Ru64, with its lowest 32 atoms held, in a cell of 1.02 nm² by 22.5 Å, with a dipole correction. Its k-mesh is 2×2 shifted for structures and 3×3 shifted for energies, which are extrapolated from a Gaussian smearing of 0.2 eV. Each energy had a search for lower electronic states. rev-vdW-DF2's also tested for a magnet, and the other methods have spin only where it found one. Free molecules and solids were relaxed in rev-vdW-DF2 too, in cells and meshes of their own, and each method has one cutoff for them and the slab. Atoms count as bonded within 1.22 times the sum of their covalent radii plus 0.1 Å, and hollows of different stacking aren't told apart. Wavenumbers are with the slab held still, so by the reduced mass the stretch of a bond to one of its atoms is too low, by up to about half where that atom is much the lighter.", "search": "The learned potential PET-MAD relaxed 40 starts, which were made by bringing the free molecule down onto the face, and as that could put its centre on the slab, 24 more that were docked. It then tried 16 changes to the lowest. Another learned potential relaxed 96 more starts. DFT relaxed 2 of the proposed structures.", "known_errors": ["Against 9 binding energies of H, O and small molecules on Ru, Rh and Ir, derived from measurements, the mean absolute error was 0.33 eV (29% of the mean size) in rev-vdW-DF2, 0.49 (43%) in r²SCAN+rVV10, 0.33 (29%) in optB88-vdW and 0.29 (25%) in RPBE. In rev-vdW-DF2, all of them were too strong. RPBE's error is mostly that of NH₃ and two alkanes, which it binds too weakly or not at all. In rev-vdW-DF2, 7 differences between them of over 0.2 eV (0.61 on average) were 25% off, and 100% had the right sign. So rev-vdW-DF2 missed our pass mark (0.2 eV and 25%, with differences under 50% off and 85% right in sign). Trends between faces are barely tested. No measured case had a halogen, a precursor or a large ligand, or was on Mo or a compound.", "A random 75 early fragments were searched again, about three times as hard and from another seed. In rev-vdW-DF2 that found a state over 0.1 eV lower (3% of a mean formation energy) in 6 of them, by at most 0.8 eV. The larger ones among them had had about 50 to 65 starts on PET-MAD, where later ones have 112."], "first_starts_that_became_something_else_on_PET-MAD": {"SiH2OH* + H*": 29, "SiOH* + 3 H*": 5, "SiHOH* + 2 H*": 2}, "outcome": "No minimum was found in which it stays whole. In rev-vdW-DF2 the lowest of its starts relaxed to SiOH* + 3 H*.", "doubts": ["Some of these results are doubtful; see the notes after them."], "notes_on_the_results": {"doubts": ["It has a pose in rev-vdW-DF2 that counts as broken, though its Si–H distance is only 1.95 Å, so whether it stays whole depends on where a bond is taken to end."]}, "run_times": ["a search for a fragment's poses with the learned potential PET-MAD (70 atoms): 344 s on 16 vCPUs (AMD EPYC).", "relaxations with a learned potential, and not DFT (70 atoms): 23 s on one shared H100.", "rev-vdW-DF2 relaxation of a slab, 3 runs (64 to 70 atoms): 29 to 146 s each on 16 vCPUs (AMD EPYC).", "rev-vdW-DF2 single point on a slab, with a search for lower electronic states, 2 runs (64 atoms): 16 to 310 s each on 16 vCPUs (AMD EPYC).", "r²SCAN+rVV10 single point on a slab, with a search for lower electronic states (64 atoms): 130 s on 16 vCPUs (AMD EPYC).", "optB88-vdW single point on a slab, with a search for lower electronic states (64 atoms): 32 s on 16 vCPUs (AMD EPYC).", "RPBE single point on a slab, with a search for lower electronic states (64 atoms): 24 s on 16 vCPUs (AMD EPYC)."]}